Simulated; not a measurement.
{"formula": "La4Au3In", "space_group": "Pmm2", "property": "relaxed structure and formation energy", "method": {"name": "r²SCAN", "program": "our DFT code", "known_error": "On alloys and other crystals with few anions or none in our tests, it missed measured formation enthalpies by 0.05 eV per atom and volumes by 1.5% on average. Its competing phases and elements may have used any of our builds. Put on one zero, their energies agreed within 0.13 meV per atom in nine of ten, but about one magnetic run in fifty ended in another state."}, "notes": ["A learned potential took the relaxation's first steps, and DFT finished it. No distortion of lower symmetry was looked for, except any that an order of spins or orbitals brings, so the crystal may be unstable against one.", "The values with spin–orbit coupling rest on a further run, with no atom moved and the spins started along c. All the others leave it out. In our tests on six compounds, our DFT code and VASP differed by 0.01 eV per atom on average in the coupling's effect on the formation energy.", "The hull is built from a list of measured and predicted phases of these elements, in the same method. Most of those were relaxed by a learned potential and then loosely by DFT, which in a few left the potential's cell as it was.", "In our tests the cohesive energies of 22 transition metals missed by 0.4 eV per atom on average, and a compound carries its elements' errors in proportion.", "The states at the Fermi level are averaged over about 0.1 eV.", "A label such as La1 counts that element's sites, in the structure's order.", "The formation energy is relative to double hcp La, fcc Au and tetragonal In.", "Our list of phases has no other structure of this formula, so none was compared."], "caution": "Some of these results are doubtful; see the notes after them.", "structure": {"cell": {"a": 4.072, "b": 4.841, "c": 11.734}, "sites": [["La", "1a", 0, 0, 0], ["La", "1b", 0, 0.5, 0.2917], ["La", "1c", 0.5, 0, 0.5122], ["La", "1d", 0.5, 0.5, 0.7733], ["Au", "1a", 0, 0, 0.7276], ["Au", "1b", 0, 0.5, 0.5604], ["Au", "1c", 0.5, 0, 0.2334], ["In", "1d", 0.5, 0.5, 0.0682]], "relaxed_in": "r²SCAN", "before_relaxation": {"source": "a calculated one from the Alexandria database", "space_group": "Pmm2", "cell": {"a": 4.033, "b": 4.894, "c": 11.762}, "sites": [["La", "1a", 0, 0, 0], ["La", "1b", 0, 0.5, 0.2933], ["La", "1c", 0.5, 0, 0.5122], ["La", "1d", 0.5, 0.5, 0.7758], ["Au", "1a", 0, 0, 0.7287], ["Au", "1b", 0, 0.5, 0.561], ["Au", "1c", 0.5, 0, 0.2338], ["In", "1d", 0.5, 0.5, 0.0678]]}}, "values": {"formation_energy_eV_per_atom": -0.791, "energy_above_hull_meV_per_atom": 49, "cohesive_energy_eV_per_atom": 4.34, "band_gap_eV": 0.0, "states_at_fermi_level_per_eV_per_atom": 0.82, "unenhanced_sommerfeld_coefficient_mJ_per_K2_per_mol_of_atoms": 1.94, "density_g_per_cm3": 9.05, "volume_Å3_per_atom": 28.91, "magnetic_order": "ferromagnetic", "kind_of_order_is_decided_in_this_method": false, "net_moment_μB_per_formula_unit": 0.35, "formation_energy_with_spin_orbit_eV_per_atom": -0.813, "band_gap_with_spin_orbit_eV": 0.0, "dimensions_of_bonding": 3, "is_polar": true, "nearest_neighbours_Å": {"Au–In": 3.1, "Au–Au": 3.12, "La–Au": 3.15}, "neighbours": {"La1": "3 Au (1 at 3.20 and 2 at 3.41 Å), 4 In at 3.26 Å and 8 La (2 at 4.07, 4 at 4.13 and 2 at 4.19 Å)", "La2": "5 Au (1 at 3.15 and 4 at 3.24 Å) and 2 In at 3.32 Å", "La3": "7 Au (4 at 3.21, 2 at 3.25 and 1 at 3.27 Å) and 2 La at 3.90 Å", "La4": "6 Au (4 at 3.21 and 2 at 3.22 Å), 1 In at 3.46 Å and 8 La (2 at 3.90, 2 at 4.07 and 4 at 4.13 Å)", "Au1 and Au2": "2 Au at 3.12 Å and 7 La at 3.15 to 3.25 Å", "Au3": "2 In at 3.10 Å and 7 La (4 at 3.24, 1 at 3.27 and 2 at 3.41 Å)", "In": "2 Au at 3.10 Å and 7 La (4 at 3.26, 2 at 3.32 and 1 at 3.46 Å)"}, "lowest_mixture_of_other_formulas": [{"formula": "LaAu", "space_group": "Cmcm", "share_of_atoms": 0.75, "formation_energy_eV_per_atom": -0.9, "structure_is_from": "the Materials Project"}, {"formula": "LaIn", "space_group": "I4/mmm", "share_of_atoms": 0.25, "formation_energy_eV_per_atom": -0.66, "structure_is_from": "our own calculations"}], "energy_above_that_mixture_meV_per_atom": 49}, "notes_on_the_results": {"notes": ["The magnetic order is undecided, since a rougher run with opposed spins, which are slight within the atomic spheres, ended near or below parallel spins and wasn't followed up. DFT often gives a metal weak moments that the real one lacks, so this one's may not be real.", "Its states at the Fermi level have no value with spin–orbit coupling, since the ground state and the further runs with it and without it don't all have the same net moment, which may or may not be the coupling's doing."]}, "run_times": {"relaxation_and_ground_state": ["The learned potential PET-MAD, first guess at the structure, which DFT may not use (8 atoms): 15 s on 4 vCPUs (AMD EPYC).", "Our DFT code, r²SCAN single point, 9 runs (8 atoms): from 21 s (168 k-points, light settings) to 59 s (168 k-points, spin-polarised, light settings) on 4 vCPUs (AMD EPYC), summing to 6.5 min.", "Our DFT code, r²SCAN single point, 5 runs (spin-polarised): from 28 s (16 atoms, 84 k-points, light settings) to 1.8 min (16 atoms, 96 k-points, light settings) on 16 vCPUs (AMD EPYC), summing to 5.0 min.", "Our DFT code, r²SCAN relaxation (8 atoms, 168 k-points, spin-polarised, 5 steps): 36 s on 16 vCPUs (AMD EPYC).", "Our DFT code, r²SCAN single point with band energies (8 atoms, 378 k-points, bands at 183 k-points, spin-polarised): 54 s on 16 vCPUs (AMD EPYC).", "Our DFT code, r²SCAN single point with density of states (8 atoms, 108 k-points, 864-point k-mesh for the density of states, spin-polarised): 35 s on 16 vCPUs (AMD EPYC).", "Our DFT code, r²SCAN+SOC single point with density of states (8 atoms, 108 k-points, 864-point k-mesh for the density of states): 79 s on 16 vCPUs (AMD EPYC).", "Together these used 2.7 vCPU-hours."]}}